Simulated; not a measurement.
{"formula": "NaLaSe2", "space_group": "R-3m", "property": "relaxed structure and formation energy", "method": {"name": "r²SCAN+rVV10", "program": "dft", "known_error": "On compounds with a large volume per atom in our tests, it missed measured formation enthalpies by 0.06 eV per atom and volumes by 1.7% on average. Its competing phases and elements may have used one too. Put on one zero, their energies agreed within 0.13 meV per atom in nine of ten, but about one magnetic run in fifty ended in another state."}, "notes": ["A learned potential took the relaxation's first steps, and DFT finished it. No distortion of lower symmetry was looked for, except any that an order of spins or orbitals brings, so the crystal may be unstable against one.", "The hull is built from a list of measured and predicted phases of these elements, in the same method. Most of those were relaxed by a learned potential and then loosely by DFT, which in a few left the potential's cell as it was.", "The formation energy is relative to bcc Na, double hcp La and trigonal Se.", "The gap in r²SCAN+rVV10 is typically 20 to 30% too narrow, by our tests."], "structure": {"cell": {"a": 4.351, "c": 20.517}, "sites": [["Na", "3a", 0, 0, 0], ["La", "3b", 0, 0, 0.5], ["Se", "6c", 0, 0, 0.2474]], "relaxed_in": "r²SCAN+rVV10", "before_relaxation": {"source": "a calculated one from the Materials Project", "space_group": "R-3m", "cell": {"a": 4.373, "c": 20.621}, "sites": [["Na", "3a", 0, 0, 0], ["La", "3b", 0, 0, 0.5], ["Se", "6c", 0, 0, 0.2468]]}}, "values": {"formation_energy_eV_per_atom": -2.013, "energy_above_hull_meV_per_atom": 0, "cohesive_energy_eV_per_atom": 4.7, "band_gap_eV": 2.44, "gap_is_direct": false, "least_direct_gap_eV": 2.97, "density_g_per_cm3": 4.74, "volume_Å3_per_atom": 28.03, "magnetic_order": "none", "dimensions_of_bonding": 3, "is_polar": false, "nearest_neighbours_Å": {"La–Se": 3.01, "Na–Se": 3.07}, "neighbours": {"Na": "6 Se at 3.07 Å [NaSe₆ octahedron]", "La": "6 Se at 3.01 Å [LaSe₆ octahedron]", "Se": "3 La at 3.01 Å and 3 Na at 3.07 Å"}, "lowest_mixture_of_other_formulas": [{"formula": "NaLa5Se8", "space_group": "I-4", "share_of_atoms": 0.7, "formation_energy_eV_per_atom": -2.276, "structure_is_from": "OQMD"}, {"formula": "Na2Se", "space_group": "Fm-3m", "share_of_atoms": 0.3, "formation_energy_eV_per_atom": -1.253, "structure_is_from": "the Materials Project"}], "energy_above_that_mixture_meV_per_atom": -44}, "notes_on_the_results": {"notes": ["Through its 6 Se, Na shares edges with 6 Na and 6 La, and corners with 6 La. Through its 6 Se, La shares edges with 6 Na and 6 La, and corners with 6 Na.", "Another structure of this formula, one built by analogy with a form of NaLaS₂, in space group I4_1/amd, lies 6 meV per atom above the crystal.", "The relaxed crystal is itself among the listed phases, one from the Materials Project, and the Materials Project or the COD lists a sample in its space group.", "No moments survive from a start with parallel spins.", "The band gap is indirect, from a point near k = (0.07, 0.07, 0) to the zone-boundary point k = (0, 0.5, 1). The least direct gap lies at the zone-boundary point k = (0, 0.5, 1). Here k is in the reciprocal axes of the conventional cell."]}, "run_times": {"relaxation_and_ground_state": ["r²SCAN+rVV10 single point, 2 runs (4 atoms): 6 s (392 k-points) and 7 s (108 k-points, spin-polarised) on 4 vCPUs (AMD EPYC).", "r²SCAN+rVV10 relaxation (4 atoms, 108 k-points, 5 steps): 7 s on 4 vCPUs (Intel Xeon).", "r²SCAN+rVV10 single point with band energies, 2 runs (4 atoms, 108 k-points): 5 s (bands at 41 k-points) and 7 s (bands at 69 k-points) on 4 vCPUs (AMD EPYC).", "Together these used 2.1 vCPU-minutes."]}}